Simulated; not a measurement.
{"formula": "Ti(AsO4)F", "space_group": "C2/c", "property": "electric field gradients and quadrupole couplings", "method": {"name": "r²SCAN", "program": "dft", "known_error": "In our tests on 74 crystals, 83 quadrupole couplings of various elements lay typically 10% from the measured ones, and within 25% four times in five, though small ones can be far off."}, "notes": ["The gradients are for atoms at rest. Vzz is the tensor's principal value of largest size. A coupling is the size of eQVzz/h, for the isotope's tabulated quadrupole moment Q (Stone, IAEA, INDC(NDS)-0833, 2021). A site's number counts its element's sites in the structure's order.", "The remaining notes are on the crystal's structure and ground state.", "In a wide-gap oxide of Ti, V, Nb, Ta, Mo or W, the gap in r²SCAN is typically 0 to 15% below the measured edge of absorption, by our tests."], "caution": "Some of these results are doubtful; see the notes after them.", "values": {"sites": {"Ti": {"Vzz_1e21_V_per_m2": 7.35, "asymmetry": 0.12, "isotope": "49Ti", "quadrupole_coupling_size_MHz": 43.9, "highest_NQR_line_MHz": 9.39}, "As": {"Vzz_1e21_V_per_m2": -3.01, "asymmetry": 0.94, "Vzz_axis": "at 36° to its shortest bond (to O)", "isotope": "75As", "quadrupole_coupling_size_MHz": 22.6, "highest_NQR_line_MHz": 12.9}, "O1": {"Vzz_1e21_V_per_m2": 13.1, "asymmetry": 0.07, "isotope": "17O", "quadrupole_coupling_size_MHz": 8.1, "highest_NQR_line_MHz": 2.43}, "O2": {"Vzz_1e21_V_per_m2": 12.7, "asymmetry": 0.18, "isotope": "17O", "quadrupole_coupling_size_MHz": 7.86, "highest_NQR_line_MHz": 2.34}, "F": {"Vzz_1e21_V_per_m2": 9.89, "asymmetry": 0.27}}}, "structure": {"cell": {"a": 7.58, "b": 7.289, "c": 7.474, "beta": 119.65}, "sites": [["Ti", "4c", 0.25, 0.25, 0], ["As", "4e", 0, 0.1342, 0.25], ["O", "8f", 0.1156, 0.2702, 0.1589], ["O", "8f", 0.1716, -0.0007, 0.9412], ["F", "4e", 0, 0.6797, 0.25]], "relaxed_in": "r²SCAN", "starting_structure": "a guess, made by putting other elements into another crystal's structure, and relaxing or resizing it with learned potentials"}, "ground_state": {"method": "r²SCAN", "program": "dft", "energy_above_hull_meV_per_atom": 0, "magnetic_order": "none"}, "notes_on_the_results": {"notes": ["By Löwdin's projections, As's p orbital along the axis of Vzz holds 0.66 electrons, and the two across it 0.64 each on average. These counts move charge from anions to cations, so they compare only between sites with like neighbours, and to about 0.03 electron. In our tests an imbalance of under 0.2 electron followed the gradient poorly.", "Where the asymmetry is near 1, Vzz's sign and axis say little."]}, "run_times": {"this_property": ["r²SCAN single point with electric field gradients (14 atoms, 200 k-points): 12 s on 4 vCPUs (AMD EPYC).", "r²SCAN single point (14 atoms, 200 k-points): 16 s on 4 vCPUs (AMD EPYC).", "Together these used 1.9 vCPU-minutes."]}}